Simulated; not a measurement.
{"step": "Ge• + NH₃ → Ge–NH₂ + H", "site": "a dangling bond on Ge, backed by two Ge and one Si", "place": "0.5 Å into the Si₀.₂₅Ge₀.₇₅ from interface 2, relaxed Si₀.₂₅Ge₀.₇₅(001) under SiO₂", "stack": "SiO₂ on relaxed Si₀.₂₅Ge₀.₇₅(001)", "series": ["a molecule that passivates one dangling bond and frees an H atom (at H109, a dangling bond on Ge, backed by two Ge and one Si) in a stack of SiO₂ on relaxed Si₀.₂₅Ge₀.₇₅(001), by the molecule", "the step X• + NH₃ → X–NH₂ + H (X is the site's own atom), at the dangling bonds in a stack of SiO₂ on relaxed Si₀.₂₅Ge₀.₇₅(001)", "X• + NH₃ → X–NH₂ + H (X is the site's own atom), at the dangling bond that H109 leaves in a stack of SiO₂ on relaxed Si₀.₇₅Ge₀.₂₅(001), and in stacks of the same bonding, by the channel's share of Ge"], "model": "The clean cell has 212 atoms and is 11.2 × 11.2 Å in the plane. It repeats 18 Å of Si₀.₂₅Ge₀.₇₅ and 12 Å of amorphous SiO₂, with no vacuum. In the plane the Si₀.₂₅Ge₀.₇₅ has r²SCAN's lattice constant (a = 5.611 Å). The alloy is ordered, but its atoms that bond to the film's anions are all Si, and those that bear H are Ge. Its band edges are those of a 16-atom cell of another order, which in r²SCAN lay within 0.06 eV (about 10% of the gap) of the mean of six random 64-atom ones. The film is one small, fully bonded network of about 2.2 g/cm³, which stands in for the glass. The channel's atoms with one, two and three bonds to O number 5, 2 and 1 at interface 1, and 4, 3 and 2 at interface 2. The cell has the bonds of a model of SiO₂ on relaxed Si₀.₅Ge₀.₅(001). That is one of 48 networks that were annealed by switching bonds under a model of springs, with four H atoms on chosen sorts of site. The learned potential PET-MAD relaxed the lowest, and r²SCAN chose among eight for a low energy, a clean gap, a small field in the channel and a usual density. The cell was aged until 47 anneals and pushes with PET-MAD proposed nothing that r²SCAN put 0.01 eV lower. r²SCAN then relaxed its atoms and its period. A real interface has many local structures, and this is only one. The alloy's order has two planes of pure Ge and two of half Ge in turn, which a trend with depth will follow.", "method": "Plane-wave PAW DFT in our DFT code, with waves that fade out about a cutoff of 510 eV and end at 561, the one k-point (¼, ¼, ¼) and 0.01 eV of Gaussian smearing. A model of springs sketched routes for this step, with its possible partners and the sides from which they meet. PET-MAD and another learned potential followed those, and proposed 7 routes. The meta-GGA r²SCAN took a single point at each one's top, and relaxed the ends of each, with all atoms free in a fixed lattice. It ran a climbing-image nudged elastic band of five inner images on 2 of them, and the one with about the lowest top is given, with a preference for the named bonds and for low ends. The screened hybrid HSE06 then relaxed that route's ends and band again. The values in the double range-separated hybrid HISS and the long-range corrected hybrid LC-ωPBE are single points on HSE06's structures. The values in r²SCAN+rVV10 and the GGA RPBE are single points on r²SCAN's structures. The periodic images of each stage's fitted dipole are removed by this study's own model of layered dielectrics. Every functional's start, top and end were solved with a search for lower electronic states. This is one step at one site of one model, and another mechanism can be lower. The energies have no vibrations, tunnelling or temperature.", "known_errors": "Against 10 measured activation energies of H₂'s reaction with dangling bonds and of the H's loss, with zero-point terms, HSE06 was 0.35 eV off on average (16% of their size). That missed our marks, but beat predicting no change between like cases. The others' mean misses were: HISS 0.36 eV (17%), r²SCAN 0.39 eV (18%). At the Si and Ge of a channel, its barriers counted from H₂ in the gas were on average 0.33 eV too low (21%), and its energies to free an H atom 0.48 eV too high (18%). Some of the measured barriers count from H₂ dissolved in the oxide, which could move that first error by 0.1 eV (6%) either way. Those are all in Si, SiGe, SiC or SiO₂, and no other material's, passivant's or step's energy was checked. In 162 cases drawn at random, a wider search from another seed found a top over 0.1 eV lower in r²SCAN for 11, by up to 1.05 eV (65% of its barrier). In 124 cases, VASP's r²SCAN barrier on the same structures differed by 0.01 eV on average (0.9%). A site alone was relaxed once from the clean stack's structure, with no search for lower forms. ", "notes": ["In HSE06 and r²SCAN the step between the relaxed ends differs from its name, as Ge3–N213 is bonded at both ends.", "In HSE06 and r²SCAN the H that is given off ends bonded to Si15, and not as a free atom.", "In HSE06 the program warned that an end may lie above its minimum, which would make the barrier from it too low.", "In r²SCAN another route's start, with the reactants placed otherwise, lies 0.12 eV under this one's, so the barrier from there is that much higher."], "conventions": "The reaction energy is the end's less the start's. Each is this route's own local minimum, with the reactants or the products side by side, and their lowest form can lie well under it. Atoms keep their numbers in the clean stack, but for added ones and the site's own H, which follow those, and z runs across the layers. Each near atom is given in one periodic image, so a bond may cross the cell's edge. An IAO charge is an atom's charge in our DFT code's intrinsic atomic orbitals.", "bonds_in_HSE06": {"broken": ["Si15–Ge20", "N213–H216"], "formed": ["Si15–H216"]}, "barrier_eV": {"HSE06": 1.09, "HISS": 1.15, "LC-ωPBE": 0.81, "r²SCAN": 0.97, "r²SCAN+rVV10": 0.98, "RPBE": 0.95}, "reverse_barrier_eV": {"HSE06": 0.46, "HISS": 0.64, "LC-ωPBE": 0.74, "r²SCAN": 0.41, "r²SCAN+rVV10": 0.4, "RPBE": 0.26}, "reaction_energy_eV": {"HSE06": 0.63, "HISS": 0.51, "LC-ωPBE": 0.07, "r²SCAN": 0.56, "r²SCAN+rVV10": 0.58, "RPBE": 0.68}, "eV over the neutral dangling bond alone and NH₃ in the gas": {"start": {"HSE06": 0.05, "HISS": 0.07, "LC-ωPBE": 0.4, "r²SCAN": -0.12, "r²SCAN+rVV10": -0.38, "RPBE": 0.51}, "top": {"HSE06": 1.14, "HISS": 1.22, "LC-ωPBE": 1.22, "r²SCAN": 0.85, "r²SCAN+rVV10": 0.6, "RPBE": 1.46}, "end": {"HSE06": 0.68, "HISS": 0.58, "LC-ωPBE": 0.48, "r²SCAN": 0.44, "r²SCAN+rVV10": 0.21, "RPBE": 1.2}}, "agreement_of_the_functionals": {"spread_of_the_barrier": "0.34 eV, or 31% of HSE06's barrier", "all_give_the_reaction_energy_one_sign": true}, "paths": {"HSE06": {"distance_along_it_angstrom": [0.0, 1.1, 2.04, 3.18, 4.1, 5.24, 6.58], "uncorrected_energy_eV": [0.0, 0.02, 0.0, 0.24, 1.08, 0.66, 0.62], "lengths_angstrom": {"Ge3–N213": [2.0, 2.01, 2.0, 1.99, 1.88, 1.86, 1.84], "Si15–Ge20": [2.49, 2.48, 2.48, 2.54, 2.68, 3.06, 3.11], "Si15–H216": [3.18, 2.82, 2.81, 2.5, 1.66, 1.49, 1.5], "N213–H216": [1.02, 1.02, 1.02, 1.02, 1.61, 2.6, 2.67]}}, "r²SCAN": {"distance_along_it_angstrom": [0.0, 1.05, 2.1, 3.25, 4.28, 5.44, 6.77], "uncorrected_energy_eV": [0.0, 0.02, -0.01, 0.16, 0.96, 0.6, 0.55], "lengths_angstrom": {"Ge3–N213": [2.01, 2.02, 2.01, 2.0, 1.89, 1.87, 1.84], "Si15–Ge20": [2.49, 2.48, 2.48, 2.52, 2.67, 3.04, 3.11], "Si15–H216": [3.1, 2.81, 2.84, 2.55, 1.66, 1.49, 1.5], "N213–H216": [1.02, 1.02, 1.02, 1.02, 1.61, 2.6, 2.67]}}}, "hydrogen's_vibrations_in_r²SCAN": {"moving_atoms_with_all_others_held": ["H216"], "harmonic_modes_per_cm": {"start": [1029, 1178, 3330], "top": ["648i", 882, 1301], "end": [606, 827, 2035]}, "zero_point_energy_to_add_eV": {"barrier": {"H": -0.208, "D": -0.147}, "reverse_barrier": {"H": -0.08, "D": -0.056}, "reaction_energy": {"H": -0.128, "D": -0.091}}}, "rates": {"about": "Estimates as (kT/h) exp(−barrier/kT), with any zero-point term above, and with no entropy or tunnelling. They are for atoms that already lie as at that end, so the supply of a reactant isn't in them. A barrier under 0.15 eV has none, nor has a path with no top between its ends, or an end that is held or that lies over a dip. The isotope ratio is from the harmonic partition functions of the modes above. An error of 0.1 eV is a factor of 18 at 125 °C, and of 6 at 400 °C.", "forward at 125 °C": {"log10_per_second": {"HSE06": 1.8, "HISS": 1.0, "LC-ωPBE": 5.3, "r²SCAN": 3.3, "r²SCAN+rVV10": 3.1, "RPBE": 3.5}, "spread_in_decades": 4.3, "rate_over_that_with_D_for_every_moving_H": 5.8}, "forward at 400 °C": {"log10_per_second": {"HSE06": 6.5, "HISS": 6.1, "LC-ωPBE": 8.6, "r²SCAN": 7.4, "r²SCAN+rVV10": 7.4, "RPBE": 7.6}, "spread_in_decades": 2.5, "rate_over_that_with_D_for_every_moving_H": 2.8}, "reverse at 125 °C": {"log10_per_second": {"HSE06": 8.1, "HISS": 5.8, "LC-ωPBE": 4.6, "r²SCAN": 8.7, "r²SCAN+rVV10": 8.9, "RPBE": 10.6}, "spread_in_decades": 6.0, "rate_over_that_with_D_for_every_moving_H": 2.2}, "reverse at 400 °C": {"log10_per_second": {"HSE06": 10.3, "HISS": 9.0, "LC-ωPBE": 8.2, "r²SCAN": 10.7, "r²SCAN+rVV10": 10.8, "RPBE": 11.8}, "spread_in_decades": 3.6, "rate_over_that_with_D_for_every_moving_H": 1.7}}, "electrons_in_HSE06": {"gap of Si₀.₂₅Ge₀.₇₅, eV": 0.83, "start": {"iao_charges": {"N213": -0.67, "H214": 0.33, "H215": 0.34, "H216": 0.34, "Ge3": 0.16}, "hirshfeld_spins": {"Si2": 0.1, "Ge12": 0.07, "Ge3": 0.06, "Si7": 0.06}, "localised orbitals over the valence edge of Si₀.₂₅Ge₀.₇₅": [{"eV": 0.99, "spin": "up", "filling": 1.0, "largest_shares": {"Si2": 0.09, "Ge12": 0.06, "Ge3": 0.06, "Si7": 0.05}}]}, "top": {"iao_charges": {"N213": -0.76, "H214": 0.31, "H215": 0.32, "H216": 0.04, "Ge3": 0.26}, "hirshfeld_spins": {"Ge20": 0.19, "Si15": 0.14, "N213": 0.14, "H216": 0.1}, "localised orbitals over the valence edge of Si₀.₂₅Ge₀.₇₅": [{"eV": 0.62, "spin": "down", "filling": 0.0, "largest_shares": {"Ge20": 0.16, "H216": 0.13, "Si15": 0.09, "Ge31": 0.09}}]}, "end": {"iao_charges": {"N213": -0.86, "H214": 0.28, "H215": 0.3, "H216": -0.14, "Ge3": 0.31}, "hirshfeld_spins": {"Ge20": 0.41, "Si15": 0.09, "Ge31": 0.07}, "localised orbitals over the valence edge of Si₀.₂₅Ge₀.₇₅": [{"eV": 0.62, "spin": "down", "filling": 0.0, "largest_shares": {"Ge20": 0.3, "H216": 0.08, "Ge31": 0.07, "Si15": 0.06}}]}}, "ends_in_HSE06": {"start": [{"atom": "N213", "bonds_angstrom": {"H215": 1.016, "H216": 1.017, "H214": 1.022, "Ge3": 2.0}, "bond_angles_degrees": [106.5, 107.4, 109.0, 109.2, 111.1, 113.4]}, {"atom": "H214", "bonds_angstrom": {"N213": 1.022}}, {"atom": "H215", "bonds_angstrom": {"N213": 1.016}}, {"atom": "H216", "bonds_angstrom": {"N213": 1.017}}, {"atom": "Ge3", "bonds_angstrom": {"N213": 2.0, "Si108": 2.342, "Ge12": 2.455, "Ge11": 2.462}, "bond_angles_degrees": [102.0, 103.0, 104.5, 108.3, 114.1, 124.0]}], "end": [{"atom": "N213", "bonds_angstrom": {"H214": 1.009, "H215": 1.011, "Ge3": 1.836}, "bond_angles_degrees": [106.8, 109.5, 112.1]}, {"atom": "H214", "bonds_angstrom": {"N213": 1.009}}, {"atom": "H215", "bonds_angstrom": {"N213": 1.011}}, {"atom": "H216", "bonds_angstrom": {"Si15": 1.498}}, {"atom": "Ge3", "bonds_angstrom": {"N213": 1.836, "Si108": 2.333, "Ge12": 2.447, "Ge11": 2.498}, "bond_angles_degrees": [97.9, 104.3, 107.0, 112.2, 117.8, 118.1]}]}, "near_atoms_in_HSE06_angstrom": {"start": {"H216": [-0.45, -0.5, -1.62], "N213": [-1.35, -0.03, -1.51], "Si15": [1.8, -0.02, 0.58], "H215": [-1.72, 0.18, -2.43], "H214": [-1.17, 0.87, -1.06], "O111": [1.31, 0.91, -0.71], "Ge20": [0.18, -1.1, 2.13], "O110": [-0.54, 2.64, -0.66], "Ge3": [-2.66, -1.17, -0.52], "Ge12": [-1.17, -2.63, 0.78], "Si4": [0.95, 2.37, -1.33], "Si7": [2.55, -2.01, -0.42], "Si10": [-1.36, 3.22, 0.69], "Si2": [0.7, -3.54, -0.39], "Ge23": [2.93, 1.44, 2.18], "Si28": [-1.22, 0.26, 3.6], "O191": [0.82, 2.18, -2.98], "Ge11": [-4.08, 0.3, 0.85], "O194": [0.78, -2.23, -3.83], "O177": [-1.3, 1.44, -4.27], "O200": [-3.54, 1.22, -3.02], "Si118": [0.32, 1.62, -4.43], "O210": [1.02, 0.19, -4.77], "Si108": [-4.13, -1.93, -2.17], "Si122": [-2.78, 2.06, -4.19], "O163": [-4.93, -2.81, -1.09], "O211": [-3.68, -2.92, -3.37], "O172": [-5.11, -0.82, -2.85], "Si136": [-5.12, 0.78, -2.96]}, "top, those over 0.1 Å from the start": {"H216": [0.0, 0.0, 0.0], "N213": [-1.08, -0.08, -1.19], "Si15": [1.62, 0.11, 0.34], "H215": [-0.6, -0.53, -1.96], "H214": [-1.3, 0.87, -1.45], "O111": [1.8, 1.12, -0.99], "Ge20": [0.19, -1.18, 2.21], "O110": [-0.35, 2.67, -0.66], "Ge3": [-2.53, -1.1, -0.56], "Si4": [1.09, 2.49, -1.47], "Si10": [-1.26, 3.2, 0.64], "Ge23": [2.81, 1.4, 2.11], "O191": [0.85, 2.35, -3.09], "O163": [-4.83, -2.8, -1.04]}, "end, those over 0.1 Å from the start": {"H216": [0.31, 0.29, 0.67], "N213": [-1.13, -0.13, -1.54], "Si15": [1.76, 0.22, 0.29], "H215": [-1.48, 0.2, -2.42], "H214": [-0.82, 0.68, -1.02], "O111": [1.86, 1.14, -1.08], "Ge20": [0.09, -1.33, 2.4], "O110": [-0.3, 2.63, -0.64], "Ge3": [-2.45, -1.05, -0.66], "Si4": [1.11, 2.51, -1.51], "Si10": [-1.24, 3.18, 0.63], "O191": [0.84, 2.38, -3.12], "O177": [-1.29, 1.53, -4.33], "Si108": [-4.04, -1.92, -2.12], "O163": [-4.81, -2.81, -1.02], "O172": [-5.06, -0.81, -2.75]}}, "other_routes_in_r²SCAN": ["Its top lies 0.01 eV over the given one's, and in it Ge3–N213 doesn't change as named."], "run_times": ["r²SCAN relaxation in our DFT code (212 atoms): 55 s on 16 vCPUs (AMD EPYC).", "r²SCAN single point with a search for lower states in our DFT code, 5 runs (211 to 215 atoms): 140 to 424 s each on 16 vCPUs (AMD EPYC, Intel Xeon).", "sketches of the reaction's routes from a model of springs: 3 s on 2 vCPUs (AMD EPYC).", "searches for saddles and their ends with a learned potential, and not DFT (215 atoms): 27 s on one shared H100.", "r²SCAN single point in our DFT code, 7 runs (215 atoms): 109 to 159 s each on 16 vCPUs (AMD EPYC, AMD EPYC 9755, Intel Xeon, Intel Xeon 6975P-C).", "r²SCAN relaxation of a reaction's end in our DFT code, 15 runs (211 to 215 atoms): 109 to 1,812 s each on 16 vCPUs (AMD EPYC, AMD EPYC 9755, Intel Xeon, Intel Xeon Platinum 8488C).", "search of the reaction's routes with the learned potential PET-MAD (215 atoms): 714 s on 16 vCPUs (AMD EPYC).", "r²SCAN elastic band in our DFT code, 2 runs (215 atoms): 1,739 to 1,867 s each on 32 vCPUs (AMD EPYC, Intel Xeon).", "HSE06 relaxation in our DFT code (212 atoms): 328 s on 16 vCPUs (AMD EPYC).", "HSE06 single point with a search for lower states in our DFT code, 2 runs (211 to 212 atoms): 38 to 40 s each on one H200.", "HSE06 relaxation of a reaction's end in our DFT code, 2 runs (215 atoms): 382 to 810 s each on 32 vCPUs (AMD EPYC, Intel Xeon).", "HSE06 elastic band in our DFT code (215 atoms): 7,263 s on 32 vCPUs (AMD EPYC).", "HSE06 single point with a search for lower states in our DFT code, 3 runs (215 atoms): 731 to 2,727 s each on 32 vCPUs (AMD EPYC, Intel Xeon).", "HSE06 relaxation of a reaction's end in our DFT code (211 atoms): 26 s on one H200.", "HISS single point with a search for lower states in our DFT code, 3 runs (215 atoms): 763 to 1,357 s each on 32 vCPUs (AMD EPYC, Intel Xeon).", "HISS single point with a search for lower states in our DFT code (212 atoms): 64 s on one H100.", "HISS single point with a search for lower states in our DFT code (211 atoms): 66 s on one H200.", "RPBE single point with a search for lower states in our DFT code, 5 runs (211 to 215 atoms): 89 to 264 s each on 16 vCPUs (AMD EPYC, Intel Xeon 6975P-C).", "r²SCAN+rVV10 single point with a search for lower states in our DFT code, 5 runs (211 to 215 atoms): 110 to 652 s each on 16 vCPUs (AMD EPYC, Intel Xeon, Intel Xeon 6975P-C).", "LC-ωPBE single point with a search for lower states in our DFT code, 3 runs (215 atoms): 1,863 to 3,024 s each on 32 vCPUs (AMD EPYC).", "LC-ωPBE single point with a search for lower states in our DFT code, 2 runs (211 to 212 atoms): 75 to 82 s each on one H200.", "r²SCAN displacements of hydrogen in our DFT code, 3 runs (215 atoms): 449 to 851 s each on 16 vCPUs (AMD EPYC, Intel Xeon, Intel Xeon 6975P-C)."]}